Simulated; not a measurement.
{"formula": "NaTlCl4", "space_group": "I4_1/a", "property": "effective masses", "method": {"name": "r²SCAN+rVV10 without spin–orbit coupling or phonons, as the bare bands' conductivity masses, averaged over each edge's carriers at 300 K", "program": "The DFT code and BoltzTraP2 26.3.1", "known_error": "We have no test on bands as narrow as its holes', whose masses depend strongly on the functional, and whose real carriers often hop as small polarons, while in our tests the electrons' masses of 12 semiconductors were 8% off HSE06's."}, "notes": ["A carrier's mass is the harmonic mean over directions.", "The distance to the next band is the least at one k-point, among the states within 0.1 eV of the edge.", "Spin–orbit coupling splits a degenerate valence top, and can make the holes' density-of-states mass lighter.", "The remaining notes are on the crystal's structure and ground state.", "The gap of a halide in r²SCAN+rVV10 is typically 25 to 35% too narrow, by our tests."], "caution": "The crystal's structure or ground state is in some doubt; see the notes after the results.", "values": {"electron_mass_mₑ": 0.53, "electron_masses_by_direction_mₑ": {"in the ab plane": 0.47, "along c": 0.67}, "electron_density_of_states_mass_mₑ": 0.51, "effective_density_of_conduction_states_at_300_K_per_cm3": 9.1e+18, "conduction_bottom_at": "Γ", "distance_to_the_next_conduction_band_eV": 0.97, "hole_mass_mₑ": 5.3, "hole_masses_by_direction_mₑ": {"in the ab plane": 3.8, "along c": 24}, "hole_density_of_states_mass_mₑ": 13, "effective_density_of_valence_states_at_300_K_per_cm3": 1.2e+21, "valence_top_at": "Γ", "distance_to_the_next_valence_band_eV": 0.0}, "structure": {"origin_choice": 2, "cell": {"a": 6.544, "c": 14.492}, "sites": [["Na", "4a", 0, 0.25, 0.125], ["Tl", "4b", 0, 0.25, 0.625], ["Cl", "16f", 0.1907, 0.0132, 0.2887]], "relaxed_in": "r²SCAN+rVV10", "starting_structure": "a calculated one from the Alexandria database"}, "ground_state": {"method": "r²SCAN+rVV10", "program": "dft", "energy_above_hull_meV_per_atom": 10, "magnetic_order": "none"}, "notes_on_the_results": {"notes": ["Two bands meet at the valence top, to within 5 meV.", "The remaining notes are on the crystal's structure and ground state.", "Learned potentials relaxed some other structures of this formula and put them higher, and DFT didn't calculate them, so one may still be lower."]}, "run_times": {"this_property": ["r²SCAN+rVV10 single point with band energies, 2 runs (12 atoms, 32 k-points): 10 s (bands at 1 k-point) and 19 s (bands at 34 k-points) on 4 vCPUs (Intel Xeon).", "r²SCAN+rVV10 single point with band energies, 4 runs (12 atoms, 32 k-points): from 9 s (bands at 320 k-points) to 30 s (bands at 257 k-points) on 16 vCPUs, summing to 75 s.", "BoltzTraP2, band interpolation and Boltzmann transport (12 atoms, 8 bands, 487 irreducible k-points): 6 s on 4 vCPUs (AMD EPYC).", "Together these used 22 vCPU-minutes."]}}